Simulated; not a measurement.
{"formula": "Na2ScInSi4O12", "space_group": "C2", "property": "orbital make-up of the electronic states", "method": {"name": "r²SCAN, with Löwdin's projections of the states", "program": "our DFT code", "known_error": "In our tests on 61 crystals, our DFT code and VASP agreed within 0.05 eV on a centre and 1 point on a share nine times in ten, but another choice of orbitals often changes a share by 10 to 60% of itself, and typically moves a centre by 0.1 eV, or by 0.3 for an early metal's d and 0.7 for a metal's p."}, "notes": ["Our DFT code projects the states on free atoms' orbitals, made orthogonal by Löwdin's method, and our own script averages over energy, so counts and shares are approximate.", "A shell's centre is the mean energy of the middle 80% of its filled states, over all its element's atoms, and its marks are the means around their 10% and 90% points. Its count includes its share of the bonds, so a formally empty shell has one too.", "What a shell has below the lowest energy that is counted, as in the 2s bands of N, O and F, is left out, so its count can be short.", "Energies are from the valence-band top, and states are counted down to −12 eV, or −17 for In 5s. A shell may have gaps between its marks, so its centre is a mean and needn't be a level. Weight in a distant band can pull a mark far out, and the centre too.", "The shares of the highest filled and the lowest empty state are means over any states that are degenerate with them. Those within 0.3 eV can differ, since a flatter band nearby can outweigh that state.", "The d shell of Sc is wide enough to take in part of the neighbours' states, so its weight in the filled states can be too high.", "These states are calculated without spin–orbit coupling, which would split In 5p.", "The remaining notes are on the crystal's structure and ground state.", "The gap in r²SCAN is typically 20 to 30% too narrow, by our tests."], "caution": "Some of these results are doubtful; see the notes after them.", "structure": {"cell": {"a": 9.902, "b": 9.09, "c": 5.367, "beta": 107.36}, "sites": [["Na", "2a", 0, 0, 0], ["Na", "2b", 0, 0.3958, 0.5], ["Sc", "2a", 0, 0.5921, 0], ["In", "2b", 0, 0.8019, 0.5], ["Si", "4c", 0.2086, 0.1119, 0.5027], ["Si", "4c", 0.2081, 0.2856, 0.0015], ["O", "4c", 0.119, 0.6176, 0.3952], ["O", "4c", 0.12, 0.7777, 0.9053], ["O", "4c", 0.1386, 0.4453, 0.9386], ["O", "4c", 0.1442, 0.9516, 0.4319], ["O", "4c", 0.149, 0.1897, 0.7276], ["O", "4c", 0.1514, 0.2083, 0.2297]], "relaxed_in": "r²SCAN", "starting_structure": "a calculated one from the Materials Project"}, "values": {"filled_shells": {"Sc 3d": {"electrons_per_atom": 1.2, "centre_eV": -2.67, "lower_mark_eV": -4.9, "upper_mark_eV": -0.8}, "In 5s": {"electrons_per_atom": 0.5, "centre_eV": -5.32, "lower_mark_eV": -6.6, "upper_mark_eV": -2.7}, "In 5p": {"electrons_per_atom": 0.7, "centre_eV": -3.55, "lower_mark_eV": -5.1, "upper_mark_eV": -1.5}, "Si 3p": {"electrons_per_atom": 0.9, "centre_eV": -4.16, "lower_mark_eV": -6.6, "upper_mark_eV": -1.6}, "O 2p": {"electrons_per_atom": 5.1, "centre_eV": -2.34, "lower_mark_eV": -5.6, "upper_mark_eV": -0.4}}, "shares_within_0.3_eV_of_the_valence_band_top_percent": {"O 2p": 96, "Si 3p": 1, "Sc 3d": 1, "the rest": 2}, "shares_within_0.3_eV_of_the_conduction_band_bottom_percent": {"In 5s": 26, "O 2p": 8, "Sc 3d": 4, "Si 3p": 1, "the rest": 61}, "shares_of_the_highest_filled_state_percent": {"O 2p": 97, "the rest": 2}, "shares_of_the_lowest_empty_state_percent": {"In 5s": 24, "O 2p": 6, "Sc 3d": 2, "Si 3p": 1, "the rest": 68}}, "ground_state": {"method": "r²SCAN", "program": "our DFT code", "energy_above_hull_meV_per_atom": 2, "magnetic_order": "none"}, "notes_on_the_results": {"notes": ["The rest of the states lies in shells that aren't named, such as most elements' outer s, or in no orbital, as between the atoms. At the conduction-band bottom it is so large that the named shells are a poor description. Most metals' empty p shells aren't projected on, so their neighbours' counts and shares take in part of that weight."]}, "run_times": {"this_property": ["Our DFT code, r²SCAN single point with density of states (20 atoms, 80 k-points, 891-point k-mesh for the density of states): 81 s on 16 vCPUs (Intel Xeon)."]}}